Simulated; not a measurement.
{"formula": "Cu2Ga2TeS3", "space_group": "C2", "property": "Pockels effect", "method": {"name": "r²SCAN perturbation theory for χ⁽²⁾, the Raman tensors, the Born charges and the vibrations at Γ, in a clamped cell at 0 K and at low optical frequency", "program": "The DFT code, with our own scripts for combining those by Veithen, Gonze and Ghosez's formula", "known_error": "In our tests on three crystals whose gaps in r²SCAN are under 1.5 eV, CdSe's r was 0.9 times the measured one, GaAs's 1.4 times, and CuCl's had the wrong sign."}, "notes": ["r is in Voigt's notation, with x along a, y along b and z normal to both. Symmetry gives the entries that aren't listed, and all change sign in the inverted crystal.", "Each largest value is over all polarisations of the light and directions of the field. The field's sense, which isn't given, is the one that makes r positive, and its parts' signs follow that.", "A field E changes the refractive index n by −n³rE/2.", "Copper's filled 3d levels lie too high in r²SCAN, which often makes the gap far too narrow, so the electrons' response may be several times too large.", "The electrons' and the ions' parts are given for the six largest entries only.", "The values leave out spin–orbit coupling.", "The remaining notes are on the crystal's structure and ground state.", "r²SCAN puts Cu's and Ag's filled d levels too high, so such a compound's gap is typically 0.6 to 1.1 eV too narrow, and can close."], "structure": {"cell": {"a": 12.141, "b": 5.484, "c": 5.513, "beta": 116.31}, "sites": [["Cu", "4c", 0.1382, 0, 0.8629], ["Ga", "4c", 0.1301, 0.5417, 0.3961], ["Te", "2a", 0, 0.2593, 0], ["S", "2b", 0, 0.78, 0.5], ["S", "4c", 0.25, 0.2769, 0.746]], "relaxed_in": "r²SCAN", "starting_structure": "a calculated one from the Open Quantum Materials Database"}, "values": {"largest_r_pm_per_V": 4.67, "largest_n3r_pm_per_V": 117, "largest_n3r_over_the_permittivity_along_the_field_pm_per_V": 10.5, "of_the_largest_r": {"light_polarised": "at θ = 47° from z and φ = 64° from x", "field": "at θ = 43° from z and φ = 59° from x", "electrons_part_pm_per_V": 3.72, "ions_part_pm_per_V": 0.95, "clamped_permittivity_along_the_field": 11.2, "vibrations_that_give_most": [{"frequency_cm-1": 257, "part_pm_per_V": 0.85, "kinetic_energy": "78% on S and 16% on Cu"}, {"frequency_cm-1": 297, "part_pm_per_V": 0.39, "kinetic_energy": "87% on S and 13% on Ga"}, {"frequency_cm-1": 220, "part_pm_per_V": -0.3, "kinetic_energy": "61% on Ga, 28% on Te and 11% on S"}]}, "r_pm_per_V": {"r43": 2.87, "r32": 2.5, "r63": 2.05, "r52": 1.95, "r41": 1.91, "r22": 1.85, "r12": -1.06, "r61": -0.2}, "electrons_parts_pm_per_V": {"r43": 2.09, "r32": 2.08, "r63": 1.54, "r52": 1.55, "r41": 1.58, "r22": 1.75}, "ions_parts_pm_per_V": {"r43": 0.78, "r32": 0.42, "r63": 0.51, "r52": 0.4, "r41": 0.33, "r22": 0.1}, "refractive_indices_for_light_polarised": {"at θ = 23° from z and φ = 180° from x": 2.915, "along b": 2.921, "at θ = 67° from z and φ = 0° from x": 2.941}}, "ground_state": {"method": "r²SCAN", "program": "dft", "energy_above_hull_meV_per_atom": 42, "magnetic_order": "none"}, "notes_on_the_results": {"notes": ["The electrons' response keeps r²SCAN's own gap, which is about 1.0 eV on its k-mesh, though a mesh can miss the band edges. The cell is clamped, as above its acoustic resonances, so the part that a piezoelectric strain adds is left out.", "The product n³r is largest for about the same light and field as r.", "The ratio of n³r to the clamped permittivity along the field is largest for about the same light and field as r."]}, "run_times": {"this_property": ["r²SCAN DFPT Raman tensors and χ⁽²⁾ with their ground state (8 atoms, 100 k-points, 10×10×10 k-mesh for the density and further k-points of its own for the field's response): 20 min on 16 vCPUs (AMD EPYC).", "r²SCAN DFPT Γ-point phonons, permittivity and Born charges with their ground state (8 atoms, 128 k-points, 432-point k-mesh for the density and further k-points of its own for the field's response): 2.4 min on 16 vCPUs (AMD EPYC).", "Together these used 5.9 vCPU-hours."]}}